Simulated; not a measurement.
{"formula": "PaP2", "space_group": "P4/nmm", "property": "relaxed structure and formation energy", "method": {"name": "r²SCAN", "program": "dft", "known_error": "On compounds of Pa to Cm in our tests, with or without rVV10, it missed over 50 measured formation enthalpies by 0.07 to 0.08 eV per atom and 147 volumes by 2.2% on average."}, "notes": ["A learned potential took the relaxation's first steps, and DFT finished it. No distortion of lower symmetry was looked for, except any that an order of spins or orbitals brings, so the crystal may be unstable against one.", "The values with spin–orbit coupling rest on a further run, with no atom moved. All the others leave it out. With Pa to Cm we haven't tested the coupling's effect on the formation energy against measurement, and it can differ much between functionals and between programs.", "The hull is built from a list of measured and predicted phases of these elements, in the same method. Most of those were relaxed by a learned potential and then loosely by DFT, which in a few left the potential's cell as it was.", "In our tests the cohesive energies of Th to Cm missed by up to 1 eV per atom.", "The states at the Fermi level are averaged over about 0.1 eV.", "A label such as P1 counts that element's sites, in the structure's order.", "A real form can lie above another if it is made at high pressure or temperature. DFT can also misrank two forms, as r²SCAN puts rutile above anatase, and hcp Co above bcc.", "Few compounds of Pa have been made, so a missing competing phase is likelier than usual.", "Protactinium has no stable isotope, so this crystal is radioactive.", "DFT can miss strong correlation in the 5f bands of protactinium, so the real states at the Fermi level may be quite different."], "structure": {"origin_choice": 2, "cell": {"a": 3.859, "c": 7.883}, "sites": [["Pa", "2c", 0.25, 0.25, 0.278], ["P", "2a", 0.75, 0.25, 0], ["P", "2c", 0.25, 0.25, 0.6385]], "relaxed_in": "r²SCAN", "before_relaxation": {"source": "a calculated one from the Materials Project", "space_group": "P4/nmm", "origin_choice": 2, "cell": {"a": 3.871, "c": 7.823}, "sites": [["Pa", "2c", 0.25, 0.25, 0.2759], ["P", "2a", 0.75, 0.25, 0], ["P", "2c", 0.25, 0.25, 0.639]]}}, "values": {"formation_energy_eV_per_atom": -1.163, "energy_above_hull_meV_per_atom": 6, "cohesive_energy_eV_per_atom": 5.55, "band_gap_eV": 0.0, "states_at_fermi_level_per_eV_per_atom": 0.55, "unenhanced_sommerfeld_coefficient_mJ_per_K2_per_mol_of_atoms": 1.29, "density_g_per_cm3": 8.29, "volume_Å3_per_atom": 19.57, "magnetic_order": "none", "formation_energy_with_spin_orbit_eV_per_atom": -1.185, "band_gap_with_spin_orbit_eV": 0.0, "states_at_fermi_level_with_spin_orbit_per_eV_per_atom": 0.58, "dimensions_of_bonding": 3, "is_polar": false, "nearest_neighbours_Å": {"P–P": 2.73, "Pa–P": 2.81}, "neighbours": {"Pa": "9 P (4 at 2.81, 1 at 2.84 and 4 at 2.92 Å)", "P1": "4 P at 2.73 Å and 4 Pa at 2.92 Å", "P2": "5 Pa (4 at 2.81 and 1 at 2.84 Å)"}, "shortest_distances_of_other_pairs_Å": {"Pa–Pa": 3.86}, "lowest_mixture_of_other_formulas": [{"formula": "Pa3P4", "space_group": "I-43d", "share_of_atoms": 0.778, "formation_energy_eV_per_atom": -1.363, "structure_is_from": "the Materials Project"}, {"formula": "P", "share_of_atoms": 0.222}], "energy_above_that_mixture_meV_per_atom": -103}, "notes_on_the_results": {"notes": ["Through its 9 P, Pa shares faces with 4 Pa, edges with 8 Pa, and corners with 4 Pa.", "The formation energy is relative to tetragonal Pa and black P (measured enthalpies usually start from red P or else from white P, which lies higher).", "The crystal lies 6 meV per atom above another structure of this formula, one built by analogy with a form of UP₂, in space group I4mm. That structure has a formation energy of −1.168 eV per atom and 19.6 Å³ per atom, and is listed with 12 atoms in its primitive cell. On its own mesh of k-points, that structure's gap is zero in r²SCAN.", "The relaxed crystal is itself among the listed phases, one from the Materials Project, and the Materials Project or the COD lists a sample in its space group.", "No lower state came from starting with parallel or opposed spins."]}, "run_times": {"relaxation_and_ground_state": ["r²SCAN single point, 13 runs: from 6 s (6 atoms, 300 k-points, light settings) to 44 s (12 atoms, 150 k-points, spin-polarised, light settings) on 4 vCPUs (AMD EPYC), summing to 4.7 min.", "r²SCAN single point (12 atoms, 192 k-points, spin-polarised, light settings): 28 s on 16 vCPUs (AMD EPYC).", "r²SCAN relaxation (6 atoms, 300 k-points, 6 steps): 33 s on 4 vCPUs (AMD EPYC).", "r²SCAN relaxation (6 atoms, 810 k-points, 4 steps): 18 s on 16 vCPUs (AMD EPYC).", "r²SCAN single point with band energies (6 atoms, 384 k-points, bands at 175 k-points): 18 s on 4 vCPUs (AMD EPYC).", "r²SCAN single point with density of states (6 atoms, 144 k-points, 1,152-point k-mesh for the density of states): 11 s on 4 vCPUs (AMD EPYC).", "r²SCAN+SOC single point with density of states (6 atoms, 144 k-points, 1,152-point k-mesh for the density of states): 25 s on 16 vCPUs (AMD EPYC).", "Together these used 42 vCPU-minutes."]}}